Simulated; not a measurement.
{"formula": "Rb2Pt(CN)4", "space_group": "Imma", "property": "surface energy and band edges", "of": {"face": "(1 0 1)", "terminations": ["N, with C at 0.54 Å beneath it as cut", "N, with Rb at 0.54 Å beneath it as cut"]}, "method": {"name": "r²SCAN on a slab, with HSE06 for the band edges that are marked so", "program": "dft", "known_error": "In our tests on ten faces, ionisation energies were on average 0.4 eV off in HSE06 and 0.8 in r²SCAN, and up to 1.1 and 1.7 too low (MgO), and seven faces' affinities 0.3 and 0.4 eV off on average, and up to 0.9 and 1.2; the surface energy is untested."}, "notes": ["The cut isn't flat, but goes round some atoms.", "The cut breaks 13.3 Rb–N (2.99 to 3.38 Å) and 5.3 Rb–C (3.40 to 3.45 Å) bonds per nm², for the two new faces together.", "The slab's two sides differ, so its energy and stress are their means, and any pair of numbers is in the order of the terminations.", "The slab is bare and stoichiometric. A learned potential (PET-OMat) chose its cut and starting positions, from which r²SCAN relaxed it, with its middle held. A reconstruction may have been missed.", "The remaining notes are on the crystal's structure and ground state.", "The gap in r²SCAN is typically 20 to 30% too narrow, by our tests.", "With spin–orbit coupling a gap in r²SCAN is usually too narrow, so it needn't be nearer the real one than the gap without."], "caution": "Some of these results are doubtful; see the notes after them.", "values": {"mean_surface_energy_J_per_m2": 0.15, "ionisation_energy_eV": [6.29, 6.1], "electron_affinity_eV": [3.66, 3.47], "ionisation_energy_hse06_eV": [6.87, 6.69], "electron_affinity_hse06_eV": [3.39, 3.21], "mean_tensile_surface_stress_averaged_over_directions_N_per_m": 0.1, "outer_atoms_move_out_from_slab_middle_A": [{"N": -0.13}, {"N": -0.08}]}, "structure": {"cell": {"a": 7.435, "b": 11.167, "c": 11.184}, "sites": [["Rb", "4a", 0, 0, 0], ["Rb", "4e", 0, 0.25, 0.7221], ["Pt", "4c", 0.25, 0.25, 0.25], ["C", "8g", 0.25, 0.0727, 0.25], ["C", "8i", 0.2373, 0.25, 0.0733], ["N", "8g", 0.25, 0.5315, 0.25], ["N", "8i", 0.2206, 0.25, 0.9699]], "relaxed_in": "r²SCAN", "starting_structure": "a measured one from the Crystallography Open Database", "slab": {"atoms": 66, "thickness_A": 18.6, "surface_cell": {"a": 8.73, "b": 8.73, "gamma": 100.5}}}, "ground_state": {"method": "r²SCAN", "program": "dft", "energy_above_hull_meV_per_atom": 0, "magnetic_order": "none"}, "notes_on_the_results": {"notes": ["The face is weakly bound and r²SCAN lacks long-range dispersion forces, so its surface energy may be too low.", "The values leave out spin–orbit coupling, which takes the crystal's gap from 2.63 to 2.44 eV, and can move both band edges."]}, "run_times": {"this_property": ["The learned potential PET-OMat, first guess at the structure, which DFT may not use (22 atoms): 9 s on 4 vCPUs (AMD EPYC).", "The learned potential PET-OMat, screening and relaxations of candidate slabs, 5 runs (at most 128 atoms): from 2.7 min (1 face) to 10 min (12 faces) on 16 vCPUs (AMD EPYC), summing to 29 min.", "r²SCAN single point, 16 runs: from 20 s (44 atoms, 9 k-points, cell with vacuum) to 2.9 min (66 atoms, 49 k-points, cell with vacuum) on 16 vCPUs (AMD EPYC), summing to 12 min.", "r²SCAN single point, 7 runs: from 11 s (22 atoms, 36 k-points) to 41 s (44 atoms, 4 k-points, cell with vacuum) on 4 vCPUs (AMD EPYC), summing to 2.6 min.", "r²SCAN relaxation in a fixed cell, 8 runs (cell with vacuum): from 25 s (44 atoms, 4 k-points, 5 steps) to 92 s (110 atoms, 4 k-points, 6 steps) on 16 vCPUs (AMD EPYC), summing to 6.7 min.", "r²SCAN single point with band energies, 4 runs (cell with vacuum): from 64 s (66 atoms, 9 k-points, bands at 13 k-points) to 1.9 min (110 atoms, 4 k-points, bands at 12 k-points) on 16 vCPUs (AMD EPYC), summing to 5.9 min.", "r²SCAN single point with band energies (22 atoms, 3×3×3 k-mesh, bands at 1 k-point): 10 s on 4 vCPUs (AMD EPYC).", "HSE06 single point with band energies (22 atoms, 3×3×3 k-mesh, bands at 1 k-point): 14 s on 16 vCPUs (AMD EPYC).", "HSE06 single point, 4 runs (4 k-points, cell with vacuum): from 50 s (44 atoms) to 2.8 min (66 atoms) on 16 vCPUs (AMD EPYC), summing to 7.4 min.", "Together these used 17 vCPU-hours.", "These runs were for 6 cuts of its faces together."]}}